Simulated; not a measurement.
{"formula": "Zr2Fe3Al", "space_group": "P6_3/mmc", "property": "relaxed structure and formation energy", "method": {"name": "r²SCAN", "program": "dft", "known_error": "On magnetic metals in our tests, it missed measured formation enthalpies by 0.08 eV per atom and volumes by 2% on average. Its competing phases and elements may have used one too. Put on one zero, their energies agreed within 0.13 meV per atom in nine of ten, but about one magnetic run in fifty ended in another state."}, "notes": ["A learned potential took the relaxation's first steps, and DFT finished it. No distortion of lower symmetry was looked for, except any that an order of spins or orbitals brings, so the crystal may be unstable against one.", "The hull is built from a list of measured and predicted phases of these elements, in the same method. Most of those were relaxed by a learned potential and then loosely by DFT, which in a few left the potential's cell as it was.", "In our tests the cohesive energies of 22 transition metals missed by 0.4 eV per atom on average, and a compound carries its elements' errors in proportion.", "The states at the Fermi level are averaged over about 0.1 eV.", "The formation energy is relative to ω-Zr (lower in r²SCAN than its usual form), ferromagnetic bcc Fe and fcc Al.", "The relaxed crystal is itself among the listed phases, one from the Materials Project.", "r²SCAN puts the magnetic metals Cr, Fe and Co too low in energy beside many of their compounds, so one that has been made can seem unstable, most of all where that element is among its competing phases. In our tests, the formation energies of CoSb, Co₂P, Zr₂Co, HfCo₂, FeGe, FeSi and Cr₃Si lay about 0.1 to 0.2 eV per atom above measured ones, but those of Pt's alloys with Cr or Fe (CrPt₃, FePt, FePt₃ and Fe₃Pt) lay about as far below.", "r²SCAN can give a metal moments that are too large, or that the real one lacks, and can choose the wrong order."], "caution": "Some of these results are doubtful; see the notes after them.", "values": {"formation_energy_eV_per_atom": -0.31, "energy_above_hull_meV_per_atom": 0, "cohesive_energy_eV_per_atom": 5.14, "band_gap_eV": 0.0, "states_at_fermi_level_per_eV_per_atom": 0.57, "unenhanced_sommerfeld_coefficient_mJ_per_K2_per_mol_of_atoms": 1.35, "density_g_per_cm3": 6.83, "volume_Å3_per_atom": 15.28, "magnetic_order": "antiferromagnetic", "kind_of_order_is_decided_in_this_method": true, "net_moment_μB_per_formula_unit": 0.0, "dimensions_of_bonding": 3, "is_polar": false, "nearest_neighbours_Å": {"Fe–Fe": 2.46, "Fe–Al": 2.56, "Zr–Fe": 2.96}, "neighbours": {"Zr": "9 Fe at 2.96 Å, 3 Al at 2.97 Å and 4 Zr (1 at 3.09 and 3 at 3.10 Å)", "Fe": "4 Fe (2 at 2.46 and 2 at 2.60 Å), 2 Al at 2.56 Å and 6 Zr at 2.96 Å [icosahedron]", "Al": "6 Fe at 2.56 Å and 6 Zr at 2.97 Å [icosahedron]"}, "lowest_mixture_of_other_formulas": [{"formula": "ZrFe2", "space_group": "Fd-3m", "share_of_atoms": 0.667, "formation_energy_eV_per_atom": -0.199, "structure_is_from": "the Materials Project"}, {"formula": "Zr2FeAl3", "space_group": "P6_3/mmc", "share_of_atoms": 0.333, "formation_energy_eV_per_atom": -0.508, "structure_is_from": "Alexandria"}], "energy_above_that_mixture_meV_per_atom": -8}, "structure": {"cell": {"a": 5.054, "c": 8.291}, "sites": [["Zr", "4f", "1/3", "2/3", 0.0638], ["Fe", "6h", 0.8288, 0.6576, 0.25], ["Al", "2a", 0, 0, 0]], "relaxed_in": "r²SCAN", "before_relaxation": {"source": "a calculated one from the Materials Project", "space_group": "P6_3/mmc", "cell": {"a": 5.038, "c": 8.328}, "sites": [["Zr", "4f", "1/3", "2/3", 0.065], ["Fe", "6h", 0.8292, 0.6584, 0.25], ["Al", "2a", 0, 0, 0]]}}, "notes_on_the_results": {"notes": ["Learned potentials relaxed some other structures of this formula and put them higher, and DFT didn't calculate them, so one may still be lower. The nearest is in space group R-3m, and is estimated to lie about 20 meV per atom higher.", "In its magnetic order, a distortion shifts atoms by up to 0.02 Å, which is averaged out in the structure that is given."]}, "run_times": {"relaxation_and_ground_state": ["The learned potential PET-OMat, first guess at the structure, which DFT may not use (12 atoms): 15 s on 4 vCPUs (Intel Xeon).", "r²SCAN single point, 3 runs (12 atoms, spin-polarised): from 11 s (75 k-points) to 23 s (320 k-points, light settings) on 4 vCPUs, summing to 55 s.", "r²SCAN relaxation, 2 runs (spin-polarised): 12 s (12 atoms, 320 k-points, 6 steps) and 30 s (24 atoms, 192 k-points, 5 steps) on 16 vCPUs (AMD EPYC).", "r²SCAN relaxation (12 atoms, 320 k-points, spin-polarised, 5 steps): 5 s on one H100 GPU.", "r²SCAN single point, 8 runs (12 atoms, light settings): from 7 s (320 k-points) to 2.1 min (320 k-points, spin-polarised) on 4 vCPUs (AMD EPYC), summing to 4.4 min.", "r²SCAN single point, 13 runs (spin-polarised): from 7 s to 80 s (both of those: 12 atoms, 320 k-points, light settings) on 16 vCPUs, summing to 3.6 min.", "r²SCAN single point (24 atoms, 300 k-points, spin-polarised): 4 s on one H100 GPU.", "r²SCAN single point with band energies (24 atoms, 300 k-points, bands at 95 k-points, spin-polarised): 51 s on 16 vCPUs (AMD EPYC).", "Together these used 1.7 vCPU-hours and 9 s of an H100."]}}